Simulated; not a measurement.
{"formula": "La4N2Te3", "space_group": "C2/c", "property": "electric field gradients and quadrupole couplings", "method": {"name": "r²SCAN+rVV10", "program": "dft", "known_error": "In our tests on 74 crystals, 83 quadrupole couplings of various elements lay typically 10% from the measured ones, and within 25% four times in five, though small ones can be far off."}, "notes": ["The gradients are for atoms at rest. Vzz is the tensor's principal value of largest size. A coupling is the size of eQVzz/h, for the isotope's tabulated quadrupole moment Q (Stone, IAEA, INDC(NDS)-0833, 2021). A site's number counts its element's sites in the structure's order.", "Spin–orbit coupling is left out, which can move the gradients at and beside Te. In our tests it moved some heavy elements' by next to nothing, and Bi's in Bi₂Se₃ by over half.", "The remaining notes are on the crystal's structure and ground state.", "The gap in r²SCAN+rVV10 is typically 20 to 30% too narrow, by our tests."], "caution": "The crystal's structure or ground state is in some doubt; see the notes after the results.", "values": {"sites": {"La1": {"Vzz_1e21_V_per_m2": 15.2, "asymmetry": 0.51, "isotope": "139La", "quadrupole_coupling_size_MHz": 75.7, "highest_NQR_line_MHz": 15.8}, "La2": {"Vzz_1e21_V_per_m2": -22.2, "asymmetry": 0.14, "isotope": "139La", "quadrupole_coupling_size_MHz": 111, "highest_NQR_line_MHz": 23.7}, "N": {"Vzz_1e21_V_per_m2": 0.75, "asymmetry": 0.56, "Vzz_axis": "at 89° to its shortest bond (to La)", "isotope": "14N", "quadrupole_coupling_size_MHz": 0.368, "highest_NQR_line_MHz": 0.328}, "Te1": {"Vzz_1e21_V_per_m2": 7.23, "asymmetry": 0.39}, "Te2": {"Vzz_1e21_V_per_m2": 6.36, "asymmetry": 0.46}}}, "structure": {"cell": {"a": 14.051, "b": 10.734, "c": 6.862, "beta": 92.13}, "sites": [["La", "8f", 0.1316, 0.1902, 0.0259], ["La", "8f", 0.1724, 0.4302, 0.5918], ["N", "8f", 0.2087, 0.3748, 0.9225], ["Te", "4e", 0, 0.4059, 0.25], ["Te", "8f", 0.115, 0.1319, 0.5431]], "relaxed_in": "r²SCAN+rVV10", "starting_structure": "a guess, made by putting other elements into another crystal's structure, and relaxing or resizing it with learned potentials"}, "ground_state": {"method": "r²SCAN+rVV10", "program": "dft", "energy_above_hull_meV_per_atom": 29, "magnetic_order": "none"}, "notes_on_the_results": {"notes": ["By Löwdin's projections, N's p orbital along the axis of Vzz holds 1.36 electrons, and the two across it 1.37 each on average. These counts move charge from anions to cations, so they compare only between sites with like neighbours, and to about 0.03 electron. In our tests an imbalance of under 0.2 electron followed the gradient poorly.", "The remaining notes are on the crystal's structure and ground state.", "The crystal lies 29 meV per atom above another structure of this formula, one from the Materials Project in space group Pnma."]}, "run_times": {"this_property": ["r²SCAN+rVV10 single point with electric field gradients (18 atoms, 90 k-points): 18 s on 16 vCPUs (Intel Xeon).", "r²SCAN+rVV10 single point (18 atoms, 90 k-points): 31 s on 16 vCPUs (Intel Xeon).", "Together these used 13 vCPU-minutes."]}}